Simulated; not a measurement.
{"formula": "ZrCr2", "space_group": "I4_1/amd", "property": "Bader charges", "method": {"name": "r²SCAN, with Bader's analysis of the density", "program": "our DFT code", "known_error": "In our tests on over 100 crystals, our DFT code's and VASP's mean charges of an element differed by 0.01 e in the median, and by about 0.3 e at most, in perchlorates, where our DFT code's match a calculation with all the electrons."}, "notes": ["A Bader charge is not an oxidation state: in a salt it's usually smaller, and in an alloy it also counts how the atoms share the space.", "Our own script averages the atoms' charges, and gives any maximum of the density on a bond between two like atoms of a non-metal or metalloid to those atoms.", "Electrons between the atoms, as in an electride, count as an atom's unless the density has a maximum there.", "The remaining notes are on the crystal's structure and ground state.", "r²SCAN puts the magnetic metals Cr, Fe and Co too low in energy beside many of their compounds, so one that has been made can seem unstable, most of all where that element is among its competing phases.", "r²SCAN can give a metal moments that are too large, or that the real one lacks, and can choose the wrong order.", "r²SCAN's large moments on Cr made several metals' volumes over 5% too large in our tests."], "caution": "The crystal's structure or ground state is in some doubt; see the notes after the results.", "values": {"mean_charges_e": {"Zr": 1.12, "Cr": -0.56}, "mean_basin_volumes_Å3": {"Zr": 16.2, "Cr": 16.9}}, "structure": {"origin_choice": 2, "cell": {"a": 5.372, "c": 6.942}, "sites": [["Zr", "4a", 0, 0.75, 0.125], ["Cr", "8d", 0, 0, 0.5]], "relaxed_in": "r²SCAN", "starting_structure": "a measured one from the Crystallography Open Database"}, "ground_state": {"method": "r²SCAN", "program": "our DFT code", "energy_above_hull_meV_per_atom": 119, "magnetic_order": "antiferromagnetic"}, "notes_on_the_results": {"notes": ["The remaining notes are on the crystal's structure and ground state.", "Its volume ends 7% larger than in the measured structure from which it began, which is beyond the usual error.", "The crystal's relaxation began in space group Fd-3m with 6 atoms in the primitive cell, and didn't keep that symmetry."]}, "run_times": {"this_property": ["Our DFT code, r²SCAN single point with Bader charges (6 atoms, 10×10×10 k-mesh, spin-polarised): 16 s on 16 vCPUs (AMD EPYC)."]}}